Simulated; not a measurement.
{"formula": "KSb3O5", "space_group": "P2_1/c", "property": "band gap", "method": {"name": "HSE06, without phonons or spin–orbit coupling, but for the values that name the coupling", "program": "dft", "known_error": "In our tests on crystals other than halides to which it gave 4 to 6 eV, HSE06 missed 14 measured band gaps by 0.4 eV on average, nearly always too narrow, and 28 edges of absorption by as much, either way."}, "notes": ["HSE06's band edges were sought on its k-mesh, at points where the ground state's bands lie at or near their edges, and where its own levels pointed to a narrower gap. So a place that symmetry doesn't fix is usually taken from those bands, and is only rough.", "The change that spin–orbit coupling makes to the gap is from HSE06 made self-consistent with it.", "Coordinates of k are in the reciprocal axes of the conventional cell."], "structure": {"cell": {"a": 7.051, "b": 14.024, "c": 8.05, "beta": 120.36}, "sites": [["K", "4e", 0.0523, 0.2406, 0.45], ["Sb", "4e", 0.0146, 0.0147, 0.7108], ["Sb", "4e", 0.4599, 0.6019, 0.1364], ["Sb", "4e", 0.4893, 0.6439, 0.5747], ["O", "4e", 0.1775, 0.6312, 0.8953], ["O", "4e", 0.196, 0.0384, 0.5909], ["O", "4e", 0.254, 0.0984, 0.9325], ["O", "4e", 0.3361, 0.6562, 0.2889], ["O", "4e", 0.3917, 0.2252, 0.3623]], "relaxed_in": "r²SCAN", "starting_structure": "a measured one from the Crystallography Open Database"}, "values": {"band_gap_eV": 4.13, "gap_type": "indirect", "valence_top_at": "Γ", "conduction_bottom_at": "near k = (0.44, 0, 0.1)", "least_direct_gap_eV": 4.19, "least_direct_gap_at": "Γ", "band_gap_with_spin_orbit_eV": 4.11, "least_direct_gap_with_spin_orbit_eV": 4.15}, "ground_state": {"method": "r²SCAN", "program": "dft", "energy_above_hull_meV_per_atom": 0, "band_gap_eV": 3.48, "band_gap_with_spin_orbit_eV": 3.46, "magnetic_order": "none"}, "run_times": {"this_property": ["HSE06 single point with band energies (36 atoms, 10 k-points, bands at 7 k-points): 38 s on 32 vCPUs (Intel Xeon).", "HSE06 single point with band energies (36 atoms, 6 k-points, bands at 1 k-point): 15 s on 16 vCPUs (AMD EPYC).", "HSE06+SOC single point with band energies (36 atoms, 6 k-points, bands at 1 k-point): 61 s on 32 vCPUs (AMD EPYC).", "Together these used 57 vCPU-minutes."]}}